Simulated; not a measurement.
{"formula": "Dy", "space_group": "P6_3/mmc", "property": "relaxed structure and ground state", "method": {"name": "BEEF-vdW", "program": "VASP 6.6.1", "in_general": "The crystal is relaxed with density functional theory in VASP, a plane-wave PAW code, using BEEF-vdW, a nonlocal van der Waals functional that was trained on molecules, solids and surfaces, with spin. DFT starts from a learned potential's guess (PET-MAD or PET-OMat) where that lies near the starting structure, and from the starting structure too where the guess goes far. A few collinear magnetic orders are tried wherever a moment survives, and the relaxation keeps the starting symmetry unless such an order lowers it. All this is at 0 K, for perfectly ordered crystals, without zero-point energy, spin–orbit coupling or a Hubbard U. VASP gives the energies, forces and stresses, and our own optimiser moves the atoms and the cell, with the stress corrected for the finite cutoff.", "caveats": ["Holding 4f in the core can leave false steps in formation energy against La and Lu, which keep it in the valence. We haven't measured them in BEEF-vdW. A frozen 4f shell overstates the lanthanides' contraction. In our r²SCAN tests against measured cells, insulators' volumes were typically 2% too large with Pr or Nd and 1 to 2% too small with Dy to Tm, against 0.5% too large with Y, La or Lu.", "Our PAW files hold the 4f electrons of Dy in the core, as those of a trivalent ion, so its 4f moments and levels are left out unless a method treats that shell by name."]}, "notes": ["Dy is calculated as trivalent, with its 4f electrons held in the core, so their moment and levels are left out.", "Holding 4f in the core can leave false steps in formation energy against La and Lu, which keep it in the valence. We haven't measured them in BEEF-vdW. A frozen 4f shell overstates the lanthanides' contraction. In our r²SCAN tests against measured cells, insulators' volumes were typically 2% too large with Pr or Nd and 1 to 2% too small with Dy to Tm, against 0.5% too large with Y, La or Lu."], "structure": {"cell": {"a": 3.611, "c": 5.628}, "sites": [["Dy", "2c", "1/3", "2/3", 0.25]], "relaxed_in": "BEEF-vdW", "starting_structure": "a measured one from the Crystallography Open Database", "before_relaxation": {"space_group": "P6_3/mmc", "cell": {"a": 3.59, "c": 5.647}, "sites": [["Dy", "2c", "1/3", "2/3", 0.25]]}}, "values": {"volume_Å3_per_atom": 31.77, "density_g_per_cm3": 8.49, "formation_energy_eV_per_atom": 0.0, "band_gap_eV": 0.0, "magnetic_order_without_4f_moments": "none"}, "measured": ["Measured at an unlisted temperature: a = 3.590 Å and c = 5.647 Å (Spedding et al., Acta Crystallographica, 1956; COD 9010993). The relaxed volume is 0.8% larger."], "notes_on_the_results": {"notes": ["Relaxed Dy: space group P6_3/mmc, 2 atoms in the primitive cell, 31.77 Å³ per atom, 8.49 g/cm³", "Neighbours: Dy has 12 Dy (6 at 3.50 and 6 at 3.61 Å) [anticuboctahedron].", "Formation energy: 0.000 eV per atom, from hcp Dy (space group P6_3/mmc).", "Magnetism: no moments. No lower state came from starting with parallel or opposed spins. Dy's 4f moment is left out, since its 4f electrons are held in the core.", "Band gap (BEEF-vdW): none, so it is a metal. The density of states at the Fermi level, averaged over about 0.1 eV, is 1.87 per eV per atom."]}, "run_times": {"this_calculation": ["VASP, BEEF-vdW single point, 7 runs (light settings): from 11 s (2 atoms, 756 k-points) to 77 s (4 atoms, 378 k-points, spin-polarised) on 16 vCPUs, summing to 3.7 min.", "The learned potential PET-OMat, finite-difference Hessian to precondition DFT's relaxation, 2 runs (2 atoms): 10 to 12 s each on 4 vCPUs (AMD EPYC).", "VASP, BEEF-vdW relaxation, 2 runs (2 atoms): 45 s (847 k-points, 3 steps) and 77 s (2,250 k-points, 4 steps) on 16 vCPUs (Intel Xeon).", "VASP, BEEF-vdW single point with band energies (2 atoms, 847 k-points, bands at 174 k-points): 36 s on 16 vCPUs (Intel Xeon).", "Together these used 1.7 vCPU-hours."]}}